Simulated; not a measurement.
{"formula": "Li2PtP", "space_group": "R3m", "property": "electric field gradients and quadrupole couplings", "method": {"name": "r²SCAN", "program": "dft", "known_error": "In our tests on 74 crystals, 83 quadrupole couplings of various elements lay typically 10% from the measured ones, and within 25% four times in five, though small ones can be far off."}, "notes": ["The gradients are for atoms at rest. Vzz is the tensor's principal value of largest size. A coupling is the size of eQVzz/h, for the isotope's tabulated quadrupole moment Q (Stone, IAEA, INDC(NDS)-0833, 2021). A site's number counts its element's sites in the structure's order.", "Spin–orbit coupling is left out, which can move the gradients at and beside Pt. In our tests it moved some heavy elements' by next to nothing, and Bi's in Bi₂Se₃ by over half."], "caution": "Some of these results are doubtful; see the notes after them.", "structure": {"cell": {"a": 4.022, "c": 12.567}, "sites": [["Li", "3a", 0, 0, 0], ["Li", "3a", 0, 0, 0.223], ["Pt", "3a", 0, 0, 0.4423], ["P", "3a", 0, 0, 0.7824]], "relaxed_in": "r²SCAN", "starting_structure": "a calculated one from the Alexandria database"}, "values": {"sites": {"Li1": {"Vzz_1e21_V_per_m2": 0.04}, "Li2": {"Vzz_1e21_V_per_m2": -0.01}, "Pt": {"Vzz_1e21_V_per_m2": null}, "P": {"Vzz_1e21_V_per_m2": -0.39, "asymmetry": 0.0}}}, "ground_state": {"method": "r²SCAN", "program": "dft", "energy_above_hull_meV_per_atom": 0, "magnetic_order": "none"}, "notes_on_the_results": {"notes": ["In 10²¹ V/m², Vzz comes out as +20.6 (asymmetry 0.00) at Pt. That isn't given as a value, since it's what is left of large parts that cancel, on which our codes have disagreed.", "At P, a coarser mesh of k-points may change the gradient by up to a quarter, or by 0.04 × 10²¹ V/m² where it is small.", "At Li1 the asymmetry comes out as 0.00, with Vzz along c (along its bonds to Li and P), and 7Li's coupling and highest NQR line as 0.038 and 0.019 MHz. Only Vzz is given as a value, and it shows only that the gradient is near zero, since in a metal so small a one may be mostly the k-mesh's noise.", "At Li2 the asymmetry comes out as 0.00, with Vzz along c (along its bonds to Li and Pt), and 7Li's coupling and highest NQR line as 0.0049 and 0.0025 MHz. Only Vzz is given as a value, and it shows only that the gradient is near zero, since in a metal so small a one may be mostly the k-mesh's noise."]}, "run_times": {"this_property": ["r²SCAN single point with electric field gradients (4 atoms, 18,225 k-points): 20 s on 16 vCPUs (Intel Xeon).", "r²SCAN single point with electric field gradients (4 atoms, 6,400 k-points): 13 s on 4 vCPUs (AMD EPYC).", "Together these used 6.2 vCPU-minutes."]}}